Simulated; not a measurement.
{"formula": "Sr2ZnN2", "space_group": "I4/mmm", "property": "band gap", "method": {"name": "HSE06, without phonons or spin–orbit coupling, but for the values that name the coupling", "program": "dft", "known_error": "In our tests on 150 semiconductors to which it gave 1 to 4 eV, HSE06 missed the measured gap by 0.3 eV on average, and was up to about 1 eV too narrow in ionic ones."}, "values": {"band_gap_eV": 1.67, "gap_type": "direct", "valence_top_at": "Γ", "conduction_bottom_at": "Γ", "least_direct_gap_eV": 1.67, "band_gap_with_spin_orbit_eV": 1.64}, "structure": {"cell": {"a": 3.853, "c": 12.778}, "sites": [["Sr", "4e", 0, 0, 0.3415], ["Zn", "2a", 0, 0, 0], ["N", "4e", 0, 0, 0.1424]], "relaxed_in": "r²SCAN", "starting_structure": "a measured one from the Crystallography Open Database"}, "ground_state": {"method": "r²SCAN", "program": "dft", "energy_above_hull_meV_per_atom": 0, "band_gap_eV": 1.14, "magnetic_order": "none"}, "notes_on_the_results": {"notes": ["The gap with spin–orbit coupling is HSE06's, less the 0.03 eV that the coupling takes from the gap in r²SCAN on this structure."]}, "run_times": {"this_property": ["HSE06 single point with band energies (5 atoms, 147 k-points, bands at 3 k-points): 14 s on 16 vCPUs (AMD EPYC).", "r²SCAN+SOC single point with band energies (5 atoms, 100 k-points, with a search for the band edges): 8 s on 16 vCPUs (AMD EPYC).", "Together these used 5.9 vCPU-minutes.", "Of these, the runs added for a study of the band edges with spin–orbit coupling used 2.1 vCPU-minutes."]}}